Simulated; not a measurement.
{"formula": "Sc2Mg2IrIn6", "space_group": "P4/mmm", "property": "Bader charges", "method": {"name": "r²SCAN, with Bader's analysis of the density", "program": "our DFT code", "known_error": "In our tests on over 100 crystals, our DFT code's and VASP's mean charges of an element differed by 0.01 e in the median, and by about 0.3 e at most, in perchlorates, where our DFT code's match a calculation with all the electrons."}, "notes": ["Sites are numbered by element in the order of the structure's list, and are given only where an element's atoms differ by 0.05 e or more.", "A Bader charge is not an oxidation state: in a salt it's usually smaller, and in an alloy it also counts how the atoms share the space.", "Our own script averages the atoms' charges, and gives any maximum of the density on a bond between two like atoms of a non-metal or metalloid to those atoms.", "Electrons between the atoms, as in an electride, count as an atom's unless the density has a maximum there.", "The values leave out spin–orbit coupling."], "values": {"mean_charges_e": {"Sc": 1.34, "Mg": 1.42, "Ir": -1.36, "In": -0.69}, "charges_of_unlike_sites_e": {"In1": -1.33, "In2": -0.37}, "mean_basin_volumes_Å3": {"Sc": 13.5, "Mg": 7.7, "Ir": 24.2, "In": 28.7}}, "structure": {"cell": {"a": 4.551, "c": 11.537}, "sites": [["Sc", "2g", 0, 0, 0.3088], ["Mg", "2h", 0.5, 0.5, 0.3179], ["Ir", "1a", 0, 0, 0], ["In", "2e", 0, 0.5, 0.5], ["In", "4i", 0, 0.5, 0.1319]], "relaxed_in": "r²SCAN", "starting_structure": "a calculated one, made by putting other elements into a structure from the Materials Project or the Crystallography Open Database and relaxing it with the learned potential PET-OMat"}, "ground_state": {"method": "r²SCAN", "program": "our DFT code", "energy_above_hull_meV_per_atom": 18, "magnetic_order": "none"}, "run_times": {"this_property": ["Our DFT code, r²SCAN single point with Bader charges (11 atoms, 384 k-points): 26 s on 4 vCPUs (AMD EPYC)."]}}